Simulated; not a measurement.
{"material": "ZrO2 with Al on 6.25% of the cation sites, Ce on 3.12% of the cation sites and compensating vacancies on 1.56% of the O sites, stress-free", "series": ["Fluorite oxides with 2 Al on cation sites, 1 Ce on cation sites and 1 anion vacancy, in a cell of 32 formula units, stress-free: the host changes", "ZrO2 with 2 Al on cation sites, 1 X on cation sites and 1 anion vacancy, in a cell of 32 formula units, stress-free: the element X changes", "ZrO2 with 2 X on cation sites, 1 Ce on cation sites and 1 anion vacancy, in a cell of 32 formula units, stress-free: the element X changes", "ZrO2 with 2n Al on cation sites, n Ce on cation sites and n anion vacancies, in a cell of 32 formula units, stress-free: the number n changes"], "method": "Plane-wave PAW DFT in our DFT code, with static nuclei, in a neutral periodic cell of 32 formula units, Zr29Al2CeO63. Structures were searched with the learned potential PET-MAD, which also proposed the steps, and relaxed on r²SCAN+rVV10's forces at the k-point (¼, ¼, ¼). Values in r²SCAN, PBEsol and LDA are each relaxed again in that functional, on its own lattice, and HSE06's are single points on the r²SCAN+rVV10 structures. Energies, gaps and charges are taken on four k-points that include Γ, after a search for lower electronic states, which also tries spin in the main method, and in the others if the gap is narrow. A gap is between the last filled and the first empty level there, a defect's included. The smooth cutoff is centred at 570 eV, or 510 eV in HSE06. The cell's edges are free and its angles held. The polar phase's long axis is a, its polar and spacer layers alternate along b, and its polar axis is c. Space groups are those of the pure oxides. The starting state was tested for a plateau by relaxing its atoms further, towards 0.001 eV/Å, and then its cell if they moved, and any fall of over 0.5 meV per formula unit was kept. The reversed states and any minimum on a route weren't tested so. The cations are in one fixed quasi-random arrangement. Coordinations are Hoppe's effective ones, with their weighted bond lengths. The dopants' and vacancies' sites aren't searched again in the reversed state, so it can differ in energy. Uniform reversal is a climbing elastic band on which the rows of anions along c are held in step, as is the ions' net shift along a and b. The atoms are otherwise free. A barrier is its top over the starting state. That top wasn't tested for a second unstable direction, so a lower way may lie beside it. The polarisation is half the charge that a reversal moves along c, by Berry phases. Those phases, and the images' and the reversed state's energies, are at (¼, ¼, ¼). The steepest slope is the field along c at which the band's own path would run downhill throughout. Nothing is relaxed in a field, so it only estimates the intrinsic coercive field. Real films switch by nuclei and moving walls, at lower fields. The free path holds no atoms, and its barrier depends on the cell's size. It was searched with PET-MAD, on which its way between the saddles rests. The other methods have only the saddle that is highest in the main one.", "known_errors": ["The checks against measurements give mean differences, for r²SCAN+rVV10 unless another method is named. Our marks were set beforehand. A value's is in brackets, and changes between compositions or stresses have to be within 50% of their size, with 80% going the right way.", "The polarisation by the tetragonal route, against spontaneous ones inferred from Y-doped HfO2 films: 12% off on 3 values (mark 20%). This met our marks.", "That polarisation, against √3 times the remanent one of (111) HfO2 films with Ce, Y or Zr: 2.1 times as large on 5 values (mark 20%); the changes are 46% off; 2 of 2 go the right way. This missed our marks. A remanent value counts only the part of a film that is polar and switches.", "The steepest slope of a uniform reversal's energy against its polarisation, on the route where it's least, against the coercive fields along c of (111) HfO2 films with Ce, Y or Zr: 7.7 times as large on 5 values (mark 50%). This missed our marks. Films switch by nuclei and moving walls.", "Barriers have no measured values. Other dopants weren't checked, nor the effects of vacancies or strain.", "VASP's r²SCAN+rVV10 differs by 4% on 22 barriers (of 74 meV per formula unit on average).", "In undoped crystals, on 24 barriers (of 106 meV per formula unit on average), the differences from the RPA are 5% for r²SCAN+rVV10, 7% for r²SCAN, 5% for PBEsol, 9% for LDA and 12% for HSE06.", "The free path is searched twice, the second time harder, and the lower sound one is kept. ", "Our DFT code warns that the Berry phases' mesh is coarse, but 2×2×4 k-points changed 15 polarisations by 0.3% at most.", "Another quasi-random arrangement of the dopants changed 48 uniform barriers by 11% on average, and 37 meV per formula unit at most."], "doubts": ["Some of these results are doubtful; see the notes after them."], "starting_state": {"r²SCAN+rVV10": {"a_b_c_A": [5.265, 5.056, 5.069], "volume_per_cation_site_A3": 33.73, "by_element": {"Al": {"coordination": 5.7, "bond_A": 1.957, "bader_charge_e": 2.6}, "Zr": {"coordination": 6.5, "bond_A": 2.137, "bader_charge_e": 2.69}, "Ce": {"coordination": 5.8, "bond_A": 2.244, "bader_charge_e": 2.37}, "O": {"coordination": 3.3, "bond_A": 2.126, "bader_charge_e": -1.36}}, "mean_anion_shifts_from_fluorite_A": {"tetragonal_along_a": 0.364, "polar_along_c": 0.24, "antipolar_along_c": 0.271}}, "gap_eV": {"r²SCAN+rVV10": 1.99, "HSE06": 3.48}}, "uniform_reversal": {"by the tetragonal structure": {"motion": "The threefold oxygens go back through their fluorite sites, and the same layers end polar.", "barrier_meV_per_formula_unit": {"r²SCAN+rVV10": 22.3, "r²SCAN": 18.7, "PBEsol": 22.1, "LDA": 26.3, "HSE06": 16.6}, "polarisation_uC_per_cm2": {"r²SCAN+rVV10": 43.5, "r²SCAN": 41.2, "PBEsol": 44.5, "LDA": 46.6}, "steepest_slope_as_a_field_there_and_back_MV_per_cm": {"r²SCAN+rVV10": [7.9, 7.9], "r²SCAN": [6.9, 7.4], "PBEsol": [7.2, 7.0], "LDA": [13.8, 12.6]}, "reversed_state's_energy_meV_per_formula_unit": {"r²SCAN+rVV10": 17.3, "r²SCAN": 15.0, "PBEsol": 15.9, "LDA": 18.1}, "r²SCAN+rVV10": {"tetragonal_minimum": "yes", "note": "A structure on the way lies below both polar states, so they're only metastable against it.", "anions'_mean_travel_against_the_cations_A": 0.476, "effective_charge_of_an_anion_over_that_travel_e": -1.96, "images": {"charge_switched_uC_per_cm2": [0.0, 5.8, 10.9, 14.7, 23.8, 31.2, 37.5, 46.9, 56.7, 65.6, 74.2, 80.7, 87.0], "energy_meV_per_formula_unit": [0.0, 3.9, 9.4, 10.7, 2.5, -9.8, -15.8, -9.5, 5.3, 18.2, 22.6, 20.5, 17.3], "largest_force_left_eV_per_A": 0.04}}, "top": {"r²SCAN+rVV10": {"a_b_c_A": [5.275, 5.069, 5.083], "volume_per_cation_site_A3": 33.98, "by_element": {"Al": {"coordination": 4.6, "bond_A": 1.887, "bader_charge_e": 2.59}, "Zr": {"coordination": 6.3, "bond_A": 2.13, "bader_charge_e": 2.69}, "Ce": {"coordination": 6.2, "bond_A": 2.248, "bader_charge_e": 2.39}, "O": {"coordination": 3.1, "bond_A": 2.112, "bader_charge_e": -1.36}}, "mean_anion_shifts_from_fluorite_A": {"tetragonal_along_a": 0.345, "polar_along_c": -0.162, "antipolar_along_c": -0.157}}, "gap_eV": {"r²SCAN+rVV10": 2.24, "HSE06": 3.8}}}, "with the layers changing roles": {"motion": "The spacer layers turn polar as the polar ones turn into spacers. Halfway is the Pbcn structure, or the tetragonal one where the antipolar shift vanishes.", "barrier_meV_per_formula_unit": {"r²SCAN+rVV10": 31.9, "r²SCAN": 29.3, "PBEsol": 29.9, "HSE06": 29.1}, "polarisation_uC_per_cm2": {"r²SCAN+rVV10": 44.8, "r²SCAN": 42.6, "PBEsol": 45.5, "LDA": 47.2}, "steepest_slope_as_a_field_there_and_back_MV_per_cm": {"r²SCAN+rVV10": [6.3, 5.6], "r²SCAN": [6.2, 4.5], "PBEsol": [6.2, 5.2], "LDA": [7.9, 6.1]}, "reversed_state's_energy_meV_per_formula_unit": {"r²SCAN+rVV10": 18.6, "r²SCAN": 18.3, "PBEsol": 16.7, "LDA": 16.8}, "antipolar_shift_near_halfway_A": {"r²SCAN+rVV10": 0.03, "r²SCAN": 0.03, "PBEsol": 0.03, "LDA": 0.03}, "r²SCAN+rVV10": {"anions'_mean_travel_against_the_cations_A": 0.487, "effective_charge_of_an_anion_over_that_travel_e": -1.97, "images": {"charge_switched_uC_per_cm2": [0.0, 8.0, 15.9, 23.1, 34.7, 38.1, 44.6, 51.8, 60.9, 70.5, 81.6, 89.6], "energy_meV_per_formula_unit": [0.0, 6.6, 15.8, 16.5, 12.1, 8.3, 7.1, 8.8, 15.6, 26.8, 32.0, 26.1, 18.6], "largest_force_left_eV_per_A": 0.05}}, "top": {"r²SCAN+rVV10": {"a_b_c_A": [5.264, 5.069, 5.08], "volume_per_cation_site_A3": 33.89, "by_element": {"Al": {"coordination": 5.1, "bond_A": 1.933, "bader_charge_e": 2.59}, "Zr": {"coordination": 6.2, "bond_A": 2.129, "bader_charge_e": 2.69}, "Ce": {"coordination": 6.3, "bond_A": 2.264, "bader_charge_e": 2.36}, "O": {"coordination": 3.1, "bond_A": 2.118, "bader_charge_e": -1.36}}, "mean_anion_shifts_from_fluorite_A": {"tetragonal_along_a": 0.333, "polar_along_c": -0.14, "antipolar_along_c": 0.149}}, "gap_eV": {"r²SCAN+rVV10": 2.02, "HSE06": 3.53}}}, "across the cation planes": {"motion": "The threefold oxygens go on through a plane of cations, by the Pbcm structure. That moves charge the opposite way to the other two routes.", "barrier_meV_per_formula_unit": {"r²SCAN+rVV10": 134.0, "PBEsol": 134.7, "LDA": 127.7, "HSE06": 167.7}, "polarisation_uC_per_cm2": {"r²SCAN+rVV10": 77.7, "PBEsol": 76.8, "LDA": 76.3}, "steepest_slope_as_a_field_there_and_back_MV_per_cm": {"r²SCAN+rVV10": [13.8, 13.0], "PBEsol": [13.9, 13.5], "LDA": [13.8, 13.4]}, "reversed_state's_energy_meV_per_formula_unit": {"r²SCAN+rVV10": 24.5, "PBEsol": 22.1, "LDA": 22.0}, "r²SCAN+rVV10": {"anions'_mean_travel_against_the_cations_A": 0.818, "effective_charge_of_an_anion_over_that_travel_e": -2.03, "images": {"charge_switched_uC_per_cm2": [0.0, 9.5, 22.9, 39.3, 58.1, 77.7, 101.3, 120.2, 135.7, 146.6, 155.4], "energy_meV_per_formula_unit": [0.0, 9.1, 43.8, 85.9, 122.1, 134.1, 119.8, 89.9, 49.5, 29.6, 24.5], "largest_force_left_eV_per_A": 0.05}}, "top": {"r²SCAN+rVV10": {"a_b_c_A": [5.272, 5.005, 4.963], "volume_per_cation_site_A3": 32.74, "by_element": {"Al": {"coordination": 5.3, "bond_A": 1.934, "bader_charge_e": 2.59}, "Zr": {"coordination": 6.3, "bond_A": 2.134, "bader_charge_e": 2.67}, "Ce": {"coordination": 5.6, "bond_A": 2.225, "bader_charge_e": 2.34}, "O": {"coordination": 3.1, "bond_A": 2.11, "bader_charge_e": -1.35}}, "mean_anion_shifts_from_fluorite_A": {"tetragonal_along_a": 0.386, "polar_along_c": 0.634, "antipolar_along_c": 0.642}}, "gap_eV": {"r²SCAN+rVV10": 2.0, "HSE06": 3.57}}}}, "easiest_uniform_route": {"r²SCAN+rVV10": "by the tetragonal structure", "PBEsol": "by the tetragonal structure", "LDA": "by the tetragonal structure", "HSE06": "by the tetragonal structure"}, "lowest_free_path_found": {"search": "PET-MAD relaxed 14 paths, towards 3 reversed states. The one that was kept, by its r²SCAN+rVV10 top, began as the route by the tetragonal structure, taken as a moving front. It has 3 high summits in PET-MAD, of which r²SCAN+rVV10 refined 1.", "barrier_meV_per_formula_unit": {"r²SCAN+rVV10": 17.6, "r²SCAN": 14.9, "PBEsol": 16.2, "LDA": 18.5, "HSE06": 12.3}, "PET-MAD": {"deepest_well_on_the_way_under_both_polar_states_meV_per_formula_unit": 9}, "r²SCAN+rVV10": {"barrier_eV_per_cell": 0.56, "barrier_over_the_lowest_uniform_one": 0.79, "rows_of_oxygen_at_the_top": {"under a fifth of the way": 0, "on their way": 0, "over four fifths of the way": 8}}, "top": {"r²SCAN+rVV10": {"a_b_c_A": [5.288, 5.056, 5.076], "volume_per_cation_site_A3": 33.94, "by_element": {"Al": {"coordination": 5.0, "bond_A": 1.92, "bader_charge_e": 2.59}, "Zr": {"coordination": 6.4, "bond_A": 2.134, "bader_charge_e": 2.69}, "Ce": {"coordination": 6.1, "bond_A": 2.239, "bader_charge_e": 2.39}, "O": {"coordination": 3.2, "bond_A": 2.12, "bader_charge_e": -1.36}}, "mean_anion_shifts_from_fluorite_A": {"tetragonal_along_a": 0.368, "polar_along_c": -0.228, "antipolar_along_c": -0.233}}, "gap_eV": {"r²SCAN+rVV10": 2.2, "HSE06": 3.78}}}, "changes": {"from": "ZrO2, stress-free", "the barrier to uniform reversal by the tetragonal structure, in meV per formula unit": {"r²SCAN+rVV10": -19.9, "r²SCAN": -22.1, "PBEsol": -19.4, "LDA": -12.7, "HSE06": -24.5, "methods_agree_on_the_sign": "yes"}, "the barrier to uniform reversal with the layers changing roles, in meV per formula unit": "Not compared, as the two cases' bands pass by different structures halfway.", "the barrier to uniform reversal across the cation planes, in meV per formula unit": {"r²SCAN+rVV10": 4.9, "PBEsol": -0.1, "LDA": -3.0, "HSE06": 3.9, "methods_agree_on_the_sign": "no among these, but there is no value in r²SCAN"}, "the barrier on the lowest free path found, in meV per formula unit": {"r²SCAN+rVV10": -24.6, "r²SCAN": -25.9, "PBEsol": -25.4, "LDA": -19.8, "HSE06": -28.6, "methods_agree_on_the_sign": "yes"}, "the polarisation that reverses by the tetragonal structure, in μC/cm²": {"r²SCAN+rVV10": -10.2, "r²SCAN": -10.5, "PBEsol": -10.0, "LDA": -9.8, "methods_agree_on_the_sign": "yes"}, "the polarisation that reverses across the cation planes, in μC/cm²": {"r²SCAN+rVV10": 11.2, "PBEsol": 10.6, "LDA": 10.2, "methods_agree_on_the_sign": "yes among these, but there is no value in r²SCAN"}}, "r²SCAN+rVV10_structure_at_the_top_by_the_tetragonal_structure": {"cell_A": [[10.549, 0.0, 0.0], [0.0, 10.138, 0.0], [0.0, 0.0, 10.165]], "fractional_positions": {"Al": "0.9746 0.9938 0.0239; 0.5007 0.5029 0.5164", "Zr": "0.9807 0.0064 0.5348; 0.0088 0.2338 0.2803; 0.0069 0.2320 0.7934; 0.9869 0.5019 0.0283; 0.9901 0.4995 0.5292; 0.0067 0.7581 0.2655; 0.0056 0.7435 0.7833; 0.2620 0.0025 0.2768; 0.2628 0.0006 0.7843; 0.2381 0.2358 0.0313; 0.2324 0.2321 0.5394; 0.2528 0.4923 0.7774; 0.2370 0.7530 0.0227; 0.2273 0.7481 0.5333; 0.4928 0.0110 0.0227; 0.4882 0.0031 0.5253; 0.5111 0.2523 0.2804; 0.4998 0.2581 0.7620; 0.4893 0.5105 0.0279; 0.5273 0.7506 0.2710; 0.5033 0.7387 0.7646; 0.7652 0.0073 0.2719; 0.7519 0.0081 0.7779; 0.7375 0.2493 0.0190; 0.7346 0.2480 0.5266; 0.7638 0.5046 0.2776; 0.7576 0.5067 0.7745; 0.7422 0.7487 0.0212; 0.7396 0.7419 0.5296", "Ce": "0.2433 0.4917 0.2693", "O": "0.1579 0.1347 0.1758; 0.1049 0.1023 0.4105; 0.1341 0.1057 0.6653; 0.0966 0.1004 0.9258; 0.0880 0.3686 0.1373; 0.1603 0.3449 0.3900; 0.0745 0.3512 0.6337; 0.1618 0.3481 0.8801; 0.1357 0.6311 0.1460; 0.1079 0.6166 0.4045; 0.1423 0.6110 0.6551; 0.1021 0.6090 0.9022; 0.0792 0.8755 0.1115; 0.1750 0.8441 0.3605; 0.0752 0.8489 0.6147; 0.1703 0.8444 0.8580; 0.4015 0.1384 0.1511; 0.3563 0.1361 0.4021; 0.3881 0.1237 0.6521; 0.3537 0.1393 0.9003; 0.3356 0.3935 0.1081; 0.4233 0.4148 0.3772; 0.3276 0.3686 0.6410; 0.4207 0.4048 0.8673; 0.3919 0.6429 0.1590; 0.3945 0.6241 0.5978; 0.3516 0.6410 0.8865; 0.3307 0.9035 0.1121; 0.4168 0.8782 0.3742; 0.3296 0.8872 0.6257; 0.4220 0.8957 0.8677; 0.6503 0.1200 0.1473; 0.6039 0.1112 0.3969; 0.6361 0.1193 0.6474; 0.6008 0.1194 0.8941; 0.5795 0.3603 0.1175; 0.6740 0.3485 0.3604; 0.5721 0.3655 0.6036; 0.6647 0.3548 0.8602; 0.6462 0.6182 0.1480; 0.5963 0.6091 0.4050; 0.6422 0.6189 0.6537; 0.6026 0.6162 0.8977; 0.5881 0.8636 0.1196; 0.6754 0.8537 0.3685; 0.5795 0.8568 0.6181; 0.6653 0.8537 0.8664; 0.9095 0.1196 0.1451; 0.8558 0.1407 0.3988; 0.8851 0.1422 0.6526; 0.8508 0.1332 0.9004; 0.8319 0.3898 0.1214; 0.9226 0.3988 0.3663; 0.8228 0.4030 0.6119; 0.9127 0.3897 0.8736; 0.8928 0.6319 0.1509; 0.8541 0.6384 0.4005; 0.8931 0.6367 0.6512; 0.8555 0.6341 0.9002; 0.8378 0.8860 0.1264; 0.9217 0.9003 0.3732; 0.8265 0.8963 0.6244; 0.9174 0.8949 0.8813"}}, "notes_on_the_results": {"doubts": ["In r²SCAN, the reversed state of the route across the cation planes relaxed to a structure nearer to the tetragonal phase. It ended 0.30 Å rms from the pure tetragonal phase, with 1 atom over 0.7 Å from its sites, and 12% of the way to the polar phase.", "On the free path HSE06 has only a point at the r²SCAN+rVV10 top, and is much lower there. Its own top may lie elsewhere on that path and be higher."]}, "run_times": ["tighter r²SCAN+rVV10 relaxations of the phases in our DFT code, 12 runs (95 atoms): 52 to 478 s each on 8 vCPUs (AMD EPYC, Intel Xeon).", "one route's r²SCAN+rVV10 relaxations and elastic bands in our DFT code, with starts and steps from PET-MAD, 3 runs (95 atoms): 669 to 2,304 s each on 8 vCPUs (AMD EPYC, Intel Xeon).", "a search for paths with PET-MAD, and its r²SCAN+rVV10 saddles in our DFT code, 2 runs (95 atoms): 1,002 to 2,539 s each on 16 vCPUs (AMD EPYC, Intel Xeon).", "r²SCAN+rVV10 single points in our DFT code, with a search for lower electronic states and Bader charges (95 atoms): 1,107 s on 8 vCPUs (AMD EPYC).", "the phases, bands and saddle relaxed again in r²SCAN, in our DFT code, with steps from PET-MAD (95 atoms): 2,513 s on 8 vCPUs (Intel Xeon).", "tighter r²SCAN relaxations of the phases in our DFT code (95 atoms): 308 s on 8 vCPUs (Intel Xeon).", "r²SCAN single points in our DFT code, with a search for lower electronic states (95 atoms): 776 s on 8 vCPUs (Intel Xeon).", "the phases, bands and saddle relaxed again in PBEsol, in our DFT code, with steps from PET-MAD (95 atoms): 983 s on 8 vCPUs (Intel Xeon).", "tighter PBEsol relaxations of the phases in our DFT code (95 atoms): 126 s on 8 vCPUs (AMD EPYC).", "PBEsol single points in our DFT code, with a search for lower electronic states (95 atoms): 446 s on 8 vCPUs (AMD EPYC).", "the phases, bands and saddle relaxed again in LDA, in our DFT code, with steps from PET-MAD (95 atoms): 2,136 s on 8 vCPUs (Intel Xeon).", "tighter LDA relaxations of the phases in our DFT code (95 atoms): 120 s on 8 vCPUs (AMD EPYC).", "LDA single points in our DFT code, with a search for lower electronic states (95 atoms): 334 s on 8 vCPUs (Intel Xeon).", "HSE06 single points in our DFT code, with a search for lower electronic states (95 atoms): 2,791 s on 16 vCPUs (AMD EPYC).", "r²SCAN+rVV10 single points in our DFT code, with a search for lower electronic states and Berry phases (95 atoms): 1,900 s on 8 vCPUs (Intel Xeon).", "r²SCAN single points in our DFT code, with a search for lower electronic states and Berry phases (95 atoms): 1,277 s on 8 vCPUs (Intel Xeon).", "PBEsol single points in our DFT code, with a search for lower electronic states and Berry phases (95 atoms): 1,885 s on 8 vCPUs (Intel Xeon).", "LDA single points in our DFT code, with a search for lower electronic states and Berry phases (95 atoms): 911 s on 8 vCPUs (Intel Xeon).", "r²SCAN+rVV10 single points in our DFT code, with a search for lower electronic states, 2 runs (95 atoms): 211 to 328 s each on 8 vCPUs (Intel Xeon).", "HSE06 single points in our DFT code, with a search for lower electronic states (95 atoms): 15 s on one H100."]}